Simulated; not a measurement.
{"formula": "TaNiPtZn", "space_group": "F-43m", "property": "orbital make-up of the electronic states", "method": {"name": "r²SCAN, with Löwdin's projections of the states", "program": "our DFT code", "known_error": "In our tests on 61 crystals, our DFT code and VASP agreed within 0.05 eV on a centre and 1 point on a share nine times in ten, but another choice of orbitals often changes a share by 10 to 60% of itself, and typically moves a centre by 0.1 eV, or by 0.3 for an early metal's d and 0.7 for a metal's p."}, "notes": ["Our DFT code projects the states on free atoms' orbitals, made orthogonal by Löwdin's method, and our own script averages over energy, so counts and shares are approximate.", "A shell's centre is the mean energy of the middle 80% of its filled states, over all its element's atoms, and its marks are the means around their 10% and 90% points. Its count includes its share of the bonds, so a formally empty shell has one too.", "In our tests against measurement (in arXiv:1505.05245 and arXiv:2007.11150), r²SCAN put the d states of Zn and Cd 1.6 to 3.2 eV too high.", "Energies are from the Fermi level, and states are counted down to −12 eV, or −17 for Ta 5d and Zn 3d. A shell may have gaps between its marks, so its centre is a mean and needn't be a level. Weight in a distant band can pull a mark far out, and the centre too.", "Densities of states are of both spins, and are converged to about 5%, except beside narrow peaks and in dips. Those at the Fermi level are averaged over about 0.1 eV, so beside a steep edge they take in its tail.", "The rest of the states lies in shells that aren't named, such as most elements' outer s, or in no orbital, as between the atoms. Most metals' empty p shells aren't projected on, so their neighbours' counts and shares take in part of that weight.", "These states are calculated without spin–orbit coupling, which would split Pt 5d and Ta 5d."], "values": {"filled_shells": {"Ta 5d": {"electrons_per_atom": 4.2, "centre_eV": -3.43, "lower_mark_eV": -6.5, "upper_mark_eV": -0.5}, "Ni 3d": {"electrons_per_atom": 8.9, "centre_eV": -1.99, "lower_mark_eV": -3.5, "upper_mark_eV": -0.7}, "Pt 5d": {"electrons_per_atom": 8.9, "centre_eV": -4.62, "lower_mark_eV": -6.5, "upper_mark_eV": -2.3}, "Zn 3d": {"electrons_per_atom": 10.0, "centre_eV": -7.63, "lower_mark_eV": -7.9, "upper_mark_eV": -6.6}}, "states_at_the_fermi_level_per_eV_per_atom": 0.74, "mean_states_per_eV_per_atom_in_ranges_from_the_fermi_level": {"−1.5 to 0 eV": 0.57, "−0.3 to 0 eV": 0.69, "0 to 0.3 eV": 0.73, "0 to 1.5 eV": 0.47}, "shares_at_the_fermi_level_percent": {"Ta 5d": 41, "Ni 3d": 33, "Pt 5d": 12, "the rest": 14}, "states_at_the_fermi_level_per_eV_per_atom_of_its_element": {"Ta 5d": 1.2, "Ni 3d": 0.99, "Pt 5d": 0.36, "Zn 3d": 0.01}}, "structure": {"cell": {"a": 6.127}, "sites": [["Ta", "4a", 0, 0, 0], ["Ni", "4c", 0.25, 0.25, 0.25], ["Pt", "4d", 0.75, 0.75, 0.75], ["Zn", "4b", 0.5, 0.5, 0.5]], "relaxed_in": "r²SCAN", "starting_structure": "a calculated one from the Open Quantum Materials Database"}, "ground_state": {"method": "r²SCAN", "program": "our DFT code", "energy_above_hull_meV_per_atom": 88, "magnetic_order": "none"}, "notes_on_the_results": {"notes": ["Within 1.5 eV of the Fermi level the density of states, per eV and atom and averaged over about 0.1 eV, is highest (1.07) at −0.75 eV. It stays above half of that from −0.93 to +0.28 eV. Within 1.5 eV of the Fermi level it is lowest (0.12) at −1.15 eV."]}, "run_times": {"this_property": ["Our DFT code, r²SCAN single point with density of states (4 atoms, 10×10×10 k-mesh, 19×19×19 k-mesh for the density of states): 33 s on 4 vCPUs (Intel Xeon)."]}}